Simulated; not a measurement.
{"formula": "CaRu2B2", "space_group": "C2/c", "property": "Bader charges", "method": {"name": "r²SCAN, with Bader's analysis of the density", "program": "our DFT code", "known_error": "In our tests on over 100 crystals, our DFT code's and VASP's mean charges of an element differed by 0.01 e in the median, and by about 0.3 e at most, in perchlorates, where our DFT code's match a calculation with all the electrons."}, "notes": ["A Bader charge is not an oxidation state: in a salt it's usually smaller, and in an alloy it also counts how the atoms share the space.", "Our own script averages the atoms' charges, and gives any maximum of the density on a bond between two like atoms of a non-metal or metalloid to those atoms.", "Electrons between the atoms, as in an electride, count as an atom's unless the density has a maximum there."], "caution": "The crystal's structure or ground state is in some doubt; see the notes after the results.", "values": {"mean_charges_e": {"Ca": 1.41, "Ru": -0.45, "B": -0.25}, "mean_basin_volumes_Å3": {"Ca": 12.8, "Ru": 18.7, "B": 10.1}}, "structure": {"cell": {"a": 5.873, "b": 9.815, "c": 5.697, "beta": 120.96}, "sites": [["Ca", "4e", 0, 0.1044, 0.25], ["Ru", "8f", 0.1087, 0.3598, 0.028], ["B", "4e", 0, 0.4851, 0.25], ["B", "4e", 0, 0.8172, 0.25]], "relaxed_in": "r²SCAN", "starting_structure": "a calculated one from the Alexandria database"}, "ground_state": {"method": "r²SCAN", "program": "our DFT code", "energy_above_hull_meV_per_atom": 10, "magnetic_order": "none"}, "notes_on_the_results": {"notes": ["The remaining notes are on the crystal's structure and ground state.", "The crystal lies 10 meV per atom above another structure of this formula, one from Alexandria in space group I4/mmm."]}, "run_times": {"this_property": ["Our DFT code, r²SCAN single point with Bader charges (10 atoms, 675 k-points): 14 s on 16 vCPUs (AMD EPYC)."]}}